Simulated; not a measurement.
{"material": "amorphous SiO₂/largely crystalline HfO₂ with an oxide layer of 75% Mg and 25% Sr", "family": "dipole layers between amorphous silica and largely crystalline hafnia", "design": {"dopant": "Sr", "codopant": "Mg", "share": 75}, "added_cations_1e14_per_cm2": {"Mg": 5.44, "Sr": 1.81}, "method": "Learned potentials made this structure. NEP89 quenched the two films, and PET-MAD relaxed them, and then, with every mass set to 25 u, melted the middle of the stack at 5000 K, held it at 3200 K for 4.5 ps, cooled it to 1400 K in 9 ps and then to 100 K, and relaxed it. r²SCAN at 500 eV (PAW, Γ point, dipole correction) then relaxed it for up to 12 steps, towards 0.12 eV/Å. Atoms tagged 0 stayed where the potentials put them, and those tagged 2 moved as one body. The undoped stacks' and crystalline oxides' values were calculated beforehand in the DFT code, with the same PAW files. A threshold shift is the vacuum step of a blank, which is the same stack with a layer of HfO₂, less this stack's.", "check_against_measurements": "This method missed its check: for six elements, differences between mean shifts were 0.32 V off, where 0.25 was allowed and predicting no change gives 0.44. That supports a large change's direction, and not its size. The other quantities are unchecked. Measured with Sr alone, in other stacks: the most negative of five caps of unknown dose (Kirsch et al., Applied Physics Letters, 2008), whose shifts were 0.25 to 0.6 V in size (Sivasubramani et al., VLSI Symposium 2007).", "limits": "There is no silicon channel, gate metal or fixed charge, and the layer was put at the interface by hand. The potentials have no explicit long-range electrostatics. PET-MAD's energies favour large dipoles more than r²SCAN's do, so it probably exaggerates differences between layers. The slab's free faces can set its gap. The melt's height is fixed by an assumed volume for each oxide, which the added thickness mostly repeats.", "note": "This is one small glass. Its step scatters from glass to glass by 0.6 to 1.2 V, depending on the layer, so only the mean of many is a prediction. A state's shares are as the DFT code divides it among the atoms, and another division would give other shares.", "zero_of_the_shifts": "The blank only adds HfO₂ to HfO₂, which should shift nothing, yet its vacuum step lies 0.26 ± 0.05 V from that of the stack with no layer, for an unknown cause. So the zero of these shifts is unsure by about that much, and those from the blank were mostly more negative than the measured ones.", "threshold_shift_of_all_cells_V": {"mean": -0.595, "standard_error": 0.08, "cells": 128, "mean_from_the_stack_with_no_layer": -0.33}, "r2SCAN": {"vacuum_step_hafnia_less_silica_eV": -0.681, "slab_gap_eV": 4.326, "highest_filled_state_shares": {"Si": 0.0, "O": 0.95, "Hf": 0.04, "Mg": 0.0, "Sr": 0.0}, "lowest_empty_state_shares": {"Si": 0.0, "O": 0.4, "Hf": 0.59, "Mg": 0.0, "Sr": 0.0}, "threshold_shift_V": -0.798, "largest_force_left_eV_per_angstrom": 0.12, "dopants": {"Mg": {"effective_coordination_number": 4.08, "oxygen_bond_angstrom": 2.021, "share_of_its_oxygens_on_Si": 0.67, "share_of_its_oxygens_on_Hf": 0.52}, "Sr": {"effective_coordination_number": 6.23, "oxygen_bond_angstrom": 2.592, "share_of_its_oxygens_on_Si": 0.64, "share_of_its_oxygens_on_Hf": 0.57}}, "Si_O_Si_bridges": 40, "oxygens_on_one_Si": 16, "O_O_bonds": 0}, "structure_from_the_learned_potentials": {"cell_angstrom": [10.5, 10.5, 28.0], "elements": "Si O Si O O O O O O Si O O Si O O O Si O O O Si O O O Si O O O O O Si O Si Si Si Si Si Si O O O O O Si Si O O O Si O O Si O Si Si O O Si O Si O O O O Si O O O O O Si O O Hf O O O O O O O O Hf Hf O Hf O O Hf O O O O O O O O O Hf Hf Hf Hf Hf Hf Hf O Hf O O O O O Hf Hf Hf Hf O O O Hf O O O Hf O O O Hf O O O O O Hf Hf O O O O Hf O Hf O O O Mg Mg O O Sr Mg O Mg O Mg Mg O O O Sr", "tags": "0010100110000100011111110000010100001110001101101101011001100100011011102112212211121121212121122212121112211112112122112222112222121221121212211111111111111111", "positions_angstrom": [[4.132, 8.754, 5.82], [2.688, 8.373, 5.119], [4.887, 9.99, 15.075], [7.721, 10.191, 6.182], [1.71, 9.567, 16.848], [3.812, 10.216, 6.428], [1.936, 1.716, 5.939], [3.905, 2.864, 10.087], [3.793, 8.026, 12.665], [5.612, 3.394, 6.532], [0.353, 2.418, 8.029], [10.269, 0.332, 6.535], [8.254, 7.881, 8.356], [9.133, 2.885, 10.189], [8.756, 3.938, 7.791], [3.432, 5.638, 8.239], [9.342, 2.672, 8.622], [1.581, 1.65, 10.701], [2.937, 5.744, 11.516], [7.805, 8.163, 12.466], [3.99, 7.019, 11.399], [6.463, 3.623, 10.677], [5.604, 1.282, 12.25], [1.233, 6.352, 9.674], [0.407, 1.832, 6.49], [3.043, 1.366, 8.208], [9.001, 9.326, 8.339], [4.945, 4.82, 6.109], [0.233, 7.231, 5.44], [0.551, 6.806, 12.205], [9.237, 6.753, 5.879], [3.522, 7.648, 9.926], [8.638, 3.799, 6.164], [2.546, 6.866, 8.864], [3.883, 5.871, 6.684], [1.753, 7.31, 5.966], [1.344, 5.798, 11.186], [5.28, 0.33, 10.952], [3.711, 0.265, 10.564], [9.83, 2.774, 5.663], [2.514, 5.866, 5.788], [5.71, 3.415, 8.137], [8.623, 4.576, 12.166], [0.739, 6.557, 13.806], [7.04, 8.724, 5.962], [5.949, 9.358, 10.958], [0.944, 0.005, 12.808], [8.46, 1.379, 8.144], [5.48, 2.909, 9.649], [5.991, 1.295, 9.77], [4.424, 7.41, 6.708], [7.596, 8.959, 11.099], [5.634, 8.903, 5.158], [1.981, 3.702, 14.338], [9.732, 3.65, 11.574], [9.16, 6.843, 7.502], [8.917, 5.226, 5.451], [2.962, 1.544, 9.841], [7.903, 7.746, 9.934], [3.354, 1.25, 6.64], [6.888, 8.104, 7.484], [0.642, 4.34, 11.215], [7.098, 3.296, 5.867], [4.581, 2.198, 6.128], [8.854, 0.055, 7.294], [10.012, 2.235, 12.371], [6.419, 2.868, 14.642], [1.863, 7.658, 7.586], [8.273, 10.423, 11.189], [5.501, 6.501, 11.633], [1.001, 1.491, 12.266], [8.114, 7.74, 5.216], [9.206, 1.332, 22.827], [6.814, 2.146, 16.444], [5.789, 3.265, 17.845], [6.397, 1.33, 22.877], [9.207, 4.834, 22.825], [7.912, 8.464, 19.243], [1.467, 3.081, 21.066], [3.962, 8.331, 22.828], [5.155, 8.212, 18.67], [3.618, 3.651, 14.504], [1.44, 10.143, 18.676], [0.001, 10.079, 22.454], [4.934, 0.905, 18.447], [4.044, 2.662, 18.696], [3.957, 1.337, 22.823], [5.099, 6.076, 17.355], [7.834, 1.332, 21.354], [7.75, 1.148, 19.106], [3.998, 6.58, 20.868], [6.235, 9.618, 14.276], [9.213, 8.333, 22.828], [1.74, 5.24, 13.777], [2.381, 6.512, 17.018], [3.954, 4.834, 22.829], [6.396, 4.83, 22.878], [3.992, 3.088, 20.868], [4.761, 2.041, 14.003], [5.251, 6.581, 22.454], [6.159, 7.69, 16.625], [2.586, 4.832, 21.352], [9.175, 2.773, 18.678], [9.065, 6.802, 18.782], [3.659, 6.818, 18.65], [6.717, 3.082, 21.065], [0.004, 6.581, 22.45], [8.386, 0.976, 16.277], [5.168, 0.994, 15.758], [0.332, 3.691, 18.613], [4.418, 8.727, 15.945], [9.243, 3.08, 20.871], [0.65, 7.924, 16.464], [1.623, 4.553, 17.465], [7.834, 4.832, 21.354], [5.983, 9.945, 19.02], [9.246, 10.08, 20.87], [1.147, 4.832, 22.875], [10.022, 6.4, 14.809], [8.862, 10.036, 17.676], [1.147, 1.33, 22.881], [6.403, 8.333, 22.88], [6.72, 10.08, 21.062], [5.246, 3.082, 22.452], [9.495, 8.986, 16.032], [6.858, 9.591, 17.232], [6.722, 6.583, 21.067], [5.254, 10.08, 22.452], [1.47, 10.082, 21.066], [3.997, 10.078, 20.871], [10.271, 0.893, 18.374], [9.247, 6.583, 20.868], [3.015, 3.196, 17.179], [2.589, 8.332, 21.354], [2.583, 1.332, 21.355], [2.508, 1.272, 19.268], [2.91, 4.914, 19.177], [1.473, 6.583, 21.06], [8.144, 4.884, 19.27], [10.497, 3.08, 22.454], [10.404, 6.094, 17.43], [7.838, 8.332, 21.355], [1.154, 8.33, 22.877], [2.503, 8.398, 19.269], [1.874, 2.487, 13.247], [7.007, 5.337, 11.463], [7.591, 1.761, 11.029], [3.747, 0.123, 14.043], [6.125, 6.874, 14.848], [3.841, 6.244, 14.947], [6.006, 7.936, 13.199], [8.285, 3.631, 16.968], [6.73, 4.928, 17.844], [1.566, 7.819, 14.472], [9.121, 5.262, 16.08], [2.411, 9.32, 13.359], [10.354, 8.559, 18.412], [1.009, 3.766, 15.622], [7.806, 6.515, 17.173], [8.714, 10.01, 13.955]]}, "structure_after_r2SCAN": {"cell_angstrom": [10.5, 10.5, 28.0], "elements": "Si O Si O O O O O O Si O O Si O O O Si O O O Si O O O Si O O O O O Si O Si Si Si Si Si Si O O O O O Si Si O O O Si O O Si O Si Si O O Si O Si O O O O Si O O O O O Si O O Hf O O O O O O O O Hf Hf O Hf O O Hf O O O O O O O O O Hf Hf Hf Hf Hf Hf Hf O Hf O O O O O Hf Hf Hf Hf O O O Hf O O O Hf O O O Hf O O O O O Hf Hf O O O O Hf O Hf O O O Mg Mg O O Sr Mg O Mg O Mg Mg O O O Sr", "tags": "0010100110000100011111110000010100001110001101101101011001100100011011102112212211121121212121122212121112211112112122112222112222121221121212211111111111111111", "positions_angstrom": [[4.132, 8.754, 5.82], [2.688, 8.373, 5.119], [5.01, 9.552, 15.06], [7.721, 10.191, 6.182], [1.928, 8.929, 16.786], [3.812, 10.216, 6.428], [1.936, 1.716, 5.939], [3.98, 2.723, 10.122], [3.896, 7.735, 12.651], [5.612, 3.394, 6.532], [0.353, 2.418, 8.029], [10.269, 0.332, 6.535], [8.254, 7.881, 8.356], [9.167, 2.755, 10.2], [8.756, 3.938, 7.791], [3.432, 5.638, 8.239], [9.342, 2.672, 8.622], [1.625, 1.418, 10.64], [3.027, 5.538, 11.364], [7.882, 7.943, 12.401], [4.078, 6.819, 11.323], [6.552, 3.458, 10.669], [5.636, 1.064, 12.18], [1.244, 6.285, 9.641], [0.407, 1.832, 6.49], [3.043, 1.366, 8.208], [9.001, 9.326, 8.339], [4.945, 4.82, 6.109], [0.233, 7.231, 5.44], [0.637, 6.505, 12.186], [9.237, 6.753, 5.879], [3.545, 7.589, 9.936], [8.638, 3.799, 6.164], [2.546, 6.866, 8.864], [3.883, 5.871, 6.684], [1.753, 7.31, 5.966], [1.425, 5.59, 11.085], [5.342, 0.162, 10.848], [3.782, 0.097, 10.447], [9.83, 2.774, 5.663], [2.514, 5.866, 5.788], [5.71, 3.415, 8.137], [8.75, 4.335, 12.227], [0.892, 6.134, 13.745], [7.04, 8.724, 5.962], [6.021, 9.198, 10.861], [1.024, -0.301, 12.739], [8.46, 1.379, 8.144], [5.54, 2.793, 9.631], [6.048, 1.173, 9.7], [4.424, 7.41, 6.708], [7.654, 8.824, 11.092], [5.634, 8.903, 5.158], [2.172, 3.315, 14.224], [9.856, 3.444, 11.565], [9.16, 6.843, 7.502], [8.917, 5.226, 5.451], [3.028, 1.419, 9.831], [7.975, 7.661, 9.912], [3.354, 1.25, 6.64], [6.888, 8.104, 7.484], [0.731, 4.131, 11.071], [7.098, 3.296, 5.867], [4.581, 2.198, 6.128], [8.854, 0.055, 7.294], [10.185, 2.039, 12.35], [6.598, 2.296, 14.609], [1.863, 7.658, 7.586], [8.32, 10.287, 11.233], [5.597, 6.296, 11.496], [1.108, 1.19, 12.204], [8.114, 7.74, 5.216], [9.444, 0.631, 22.721], [6.997, 1.528, 16.396], [5.956, 2.666, 17.762], [6.635, 0.628, 22.771], [9.445, 4.133, 22.718], [8.108, 7.771, 19.136], [1.705, 2.379, 20.959], [4.2, 7.629, 22.722], [5.346, 7.566, 18.544], [3.798, 3.292, 14.446], [1.642, 9.479, 18.607], [0.239, 9.378, 22.347], [5.186, 0.292, 18.42], [4.216, 2.025, 18.579], [4.195, 0.636, 22.717], [5.311, 5.465, 17.184], [8.072, 0.63, 21.248], [7.972, 0.473, 19.021], [4.236, 5.878, 20.762], [6.341, 9.331, 14.177], [9.451, 7.631, 22.721], [1.9, 4.828, 13.626], [2.589, 5.884, 16.911], [4.192, 4.133, 22.722], [6.634, 4.129, 22.772], [4.23, 2.386, 20.762], [4.862, 1.599, 14.023], [5.489, 5.88, 22.348], [6.385, 7.096, 16.53], [2.824, 4.131, 21.246], [9.385, 2.121, 18.579], [9.256, 6.121, 18.683], [3.886, 6.155, 18.532], [6.955, 2.38, 20.958], [0.242, 5.88, 22.343], [8.578, 0.364, 16.228], [5.26, 0.524, 15.799], [0.538, 3.029, 18.48], [4.635, 8.215, 15.858], [9.481, 2.378, 20.764], [0.828, 7.307, 16.42], [1.844, 3.912, 17.362], [8.072, 4.13, 21.247], [6.178, 9.289, 18.954], [9.484, 9.378, 20.764], [1.385, 4.13, 22.769], [10.224, 5.892, 14.784], [9.065, 9.393, 17.625], [1.385, 0.629, 22.775], [6.641, 7.631, 22.773], [6.958, 9.379, 20.955], [5.484, 2.38, 22.345], [9.7, 8.408, 15.962], [7.059, 8.976, 17.154], [6.96, 5.881, 20.961], [5.492, 9.378, 22.346], [1.708, 9.38, 20.959], [4.235, 9.376, 20.764], [10.487, 0.236, 18.288], [9.485, 5.881, 20.761], [3.143, 2.469, 17.052], [2.827, 7.631, 21.248], [2.821, 0.63, 21.248], [2.734, 0.585, 19.169], [3.164, 4.21, 19.043], [1.711, 5.882, 20.953], [8.347, 4.209, 19.158], [10.735, 2.378, 22.348], [10.617, 5.444, 17.368], [8.076, 7.63, 21.249], [1.391, 7.628, 22.77], [2.707, 7.694, 19.165], [2.106, 2.095, 13.146], [7.135, 5.132, 11.502], [7.609, 1.619, 11.086], [3.84, -0.286, 14.068], [6.314, 6.456, 14.681], [3.991, 5.881, 14.807], [6.106, 7.653, 13.136], [8.479, 2.999, 16.87], [6.934, 4.299, 17.712], [1.727, 7.375, 14.422], [9.369, 4.62, 15.98], [2.475, 8.98, 13.361], [10.547, 7.905, 18.338], [1.17, 3.319, 15.482], [8.018, 5.878, 17.044], [8.887, 9.622, 13.97]]}, "run_times": ["melt and quench of 2 cells with the learned potential PET-MAD, 64 runs (160 atoms): 2,382 to 5,599 s each on 4 vCPUs (AMD EPYC, Intel Xeon).", "r²SCAN relaxation, 128 runs (160 atoms): 110 to 929 s each on 16 vCPUs (AMD EPYC, Intel Xeon).", "HSE06 single point, 4 runs (160 atoms): 426 to 671 s each on 16 vCPUs (AMD EPYC)."]}